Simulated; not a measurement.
{"formula": "Nb5MoSb2", "space_group": "P-4m2", "property": "electric field gradients and quadrupole couplings", "method": {"name": "r²SCAN", "program": "dft", "known_error": "In our tests on 74 crystals, 83 quadrupole couplings of various elements lay typically 10% from the measured ones, and within 25% four times in five, though small ones can be far off."}, "notes": ["The gradients are for atoms at rest. Vzz is the tensor's principal value of largest size. A coupling is the size of eQVzz/h, for the isotope's tabulated quadrupole moment Q (Stone, IAEA, INDC(NDS)-0833, 2021). A site's number counts its element's sites in the structure's order.", "Spin–orbit coupling is left out, which can move the gradients at and beside Sb. In our tests it moved some heavy elements' by next to nothing, and Bi's in Bi₂Se₃ by over half."], "caution": "Some of these results are doubtful; see the notes after them.", "values": {"sites": {"Nb1": {"Vzz_1e21_V_per_m2": -0.93, "asymmetry": 0.0, "isotope": "93Nb", "quadrupole_coupling_size_MHz": 7.17, "highest_NQR_line_MHz": 1.19}, "Nb2": {"Vzz_1e21_V_per_m2": 2.14, "asymmetry": 0.48, "isotope": "93Nb", "quadrupole_coupling_size_MHz": 16.6, "highest_NQR_line_MHz": 2.71}, "Mo": {"Vzz_1e21_V_per_m2": 0.92, "asymmetry": 0.0, "isotope": "95Mo", "quadrupole_coupling_size_MHz": 0.488, "highest_NQR_line_MHz": 0.146}, "Sb": {"Vzz_1e21_V_per_m2": 2.42, "asymmetry": 0.58, "Vzz_axis": "at right angles to c", "isotope": "121Sb", "quadrupole_coupling_size_MHz": 31.8, "highest_NQR_line_MHz": 9.01}}}, "structure": {"cell": {"a": 5.245, "c": 5.24}, "sites": [["Nb", "1a", 0, 0, 0], ["Nb", "4k", 0.2497, 0.5, 0.2504], ["Mo", "1d", 0, 0, 0.5], ["Sb", "2g", 0, 0.5, 0.7498]], "relaxed_in": "r²SCAN", "starting_structure": "a guess, made by putting other elements into another crystal's structure, and relaxing or resizing it with learned potentials"}, "ground_state": {"method": "r²SCAN", "program": "dft", "energy_above_hull_meV_per_atom": 0, "magnetic_order": "none"}, "notes_on_the_results": {"notes": ["By Löwdin's projections, Sb's p orbital along the axis of Vzz holds 1.15 electrons, and the two across it 1.15 each on average. These counts move charge from anions to cations, so they compare only between sites with like neighbours, and to about 0.03 electron. In our tests an imbalance of under 0.2 electron followed the gradient poorly.", "At Nb1, Nb2 and Mo, a coarser mesh of k-points may change the gradient by up to a quarter, or by 0.04 × 10²¹ V/m² where it is small."]}, "run_times": {"this_property": ["r²SCAN single point with electric field gradients (8 atoms, 2,662 k-points): 21 s on 16 vCPUs (AMD EPYC).", "r²SCAN single point with electric field gradients (8 atoms, 1,296 k-points): 42 s on 4 vCPUs (AMD EPYC).", "r²SCAN single point (8 atoms, 588 k-points): 33 s on 4 vCPUs (AMD EPYC).", "Together these used 11 vCPU-minutes."]}}